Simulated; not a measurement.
{"formula": "Na3Y3US8", "space_group": "R-3m", "property": "band gap", "method": {"name": "HSE06, without phonons or spin–orbit coupling", "program": "dft", "known_error": "We have no test on such magnets, and in our tests on four magnetic dioxides of actinides HSE06 missed the measured gap by 0.3 eV on average."}, "notes": ["Whether the gap is direct is judged in the zone of the magnetic cell, which is twice as large as the crystal's primitive cell and folds its bands.", "Spin–orbit coupling, which is left out, splits a partly filled f shell, and may change this gap markedly.", "The remaining notes are on the crystal's structure and ground state.", "A partly filled 5f shell has several states in r²SCAN, and a calculation can end in one that is up to 0.1 eV per atom above the lowest, with another gap and another ranking of the magnetic orders.", "The ground state's moments on uranium are the spins alone, without the orbital moments that spin–orbit coupling brings. The real moments on uranium, and their order, may be quite different, or they may vanish.", "r²SCAN puts the filled 5f levels of uranium too high and the empty ones too low, so the real gap may be much wider than r²SCAN's.", "r²SCAN can choose the wrong magnetic order, or give one to a crystal that really has none."], "structure": {"cell": {"a": 7.991, "c": 19.887}, "sites": [["Na", "9d", 0.5, 0, 0.5], ["Y", "9e", 0.5, 0, 0], ["U", "3a", 0, 0, 0], ["S", "6c", 0, 0, 0.2574], ["S", "18h", 0.1648, 0.8352, 0.0742]], "relaxed_in": "r²SCAN", "starting_structure": "a calculated one from the Alexandria database"}, "values": {"band_gap_eV": 2.72, "gap_type": "direct", "least_direct_gap_eV": 2.72, "band_gap_with_spin_orbit_eV": null}, "ground_state": {"method": "r²SCAN", "program": "dft", "energy_above_hull_meV_per_atom": 18, "band_gap_eV": 0.92, "band_gap_with_spin_orbit_eV": 0.83, "magnetic_order": "antiferromagnetic"}, "notes_on_the_results": {"notes": ["HSE06 with spin–orbit coupling isn't set up here for magnets. The change that the coupling makes in r²SCAN would leave a gap of 2.63 eV, but what it does to this partly filled shell there needn't hold in HSE06."]}, "run_times": {"this_property": ["HSE06 single point with band energies, with its SCF unconverged, 2 runs (30 atoms, 12 k-points, bands at 7 k-points, spin-polarised): 4.2 to 4.8 min each on 32 vCPUs (Intel Xeon).", "PBEsol+U single point, 2 runs (30 atoms, 4 k-points, spin-polarised): 23 s to 6.2 min each on 4 vCPUs (Intel Xeon).", "PBEsol+U search for the lowest filling of the orbitals (30 atoms, 4 k-points, spin-polarised, light settings): 7.4 min on 4 vCPUs (Intel Xeon).", "HSE06 single point with band energies (30 atoms, 12 k-points, bands at 7 k-points, spin-polarised): 21 min on 32 vCPUs (Intel Xeon).", "Together these used 17 vCPU-hours."]}}